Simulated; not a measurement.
{"formula": "NaO2", "space_group": "Pnnm", "property": "altermagnetism and spin splitting", "method": {"name": "r²SCAN", "program": "dft", "known_error": "Its classing of a given order agreed with a second analysis for all 137 antiferromagnets in our tests, so it is as sure as the calculated order and structure."}, "notes": ["In the calculated order, spins are parallel out to 1.33 Å, and opposed in 2/3 of the O–O pairs at 3.29 Å and in half at 3.43 Å. The real crystal's pattern can be another.", "The remaining notes are on the crystal's structure and ground state.", "Where the moments lie on non-metals, the gap in r²SCAN can be far narrower than a hybrid functional's.", "r²SCAN can choose the wrong magnetic order, or give one to a crystal that really has none."], "values": {"is_altermagnet": false, "largest_spin_moment_within_a_sphere_μB": 0.31, "best_other_order_less_best_altermagnet_meV_per_magnetic_atom": -11}, "structure": {"cell": {"a": 4.344, "b": 5.534, "c": 3.285}, "sites": [["Na", "2a", 0, 0, 0], ["O", "4g", 0.1119, 0.4177, 0]], "relaxed_in": "r²SCAN", "starting_structure": "a measured one from the Crystallography Open Database"}, "ground_state": {"method": "r²SCAN", "program": "dft", "energy_above_hull_meV_per_atom": 0, "magnetic_order": "antiferromagnetic"}, "notes_on_the_results": {"notes": ["It isn't an altermagnet, since a translation takes one spin's atoms to the other's, which makes the two spins' bands the same at every k-point. Of the orders that were searched, the best altermagnet lies 11 meV per O higher. That compares the best order of each sort on the structure and k-points of the search's rougher runs, and so leaves out what each gains by relaxing."]}}